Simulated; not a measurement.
{"formula": "TiMnGa2", "space_group": "P4/mmm", "property": "plasma frequency and Fermi velocity", "method": {"name": "r²SCAN", "program": "The DFT code and BoltzTraP2 26.3.1", "known_error": "In our tests on 28 metals, its plasma frequencies missed the measured ones by 13% in the median and were mostly too high, most of all in the magnets Fe and FeSn, at 1.7 and 2.6 times the measured."}, "notes": ["BoltzTraP2 interpolated the bands from 308 irreducible k-points. The sums over the Fermi surface are at 300 K, without spin–orbit coupling. The plasma frequency is Drude's, unscreened. All electrons are taken to have one mean free path λ, which isn't calculated. Correlations that make electrons heavier are left out.", "These are the figures of the magnetic order that is given, and can change much with that order.", "The remaining notes are on the crystal's structure and ground state.", "r²SCAN can give a metal moments that are too large, or that the real one lacks, and can choose the wrong order."], "values": {"plasma_frequency_eV": 5.05, "rms_fermi_velocity_1e5_m_per_s": 5.26, "resistivity_times_mean_free_path_1e-16_ohm_m2": 10.6, "lowest_plasma_frequency_eV": 4.79, "highest_plasma_frequency_eV": 5.17, "resistivity_times_mean_free_path_along_best_axis_1e-16_ohm_m2": 10.2, "resistivity_times_mean_free_path_along_worst_axis_1e-16_ohm_m2": 11.6, "spin_polarisation_of_current_percent": 11}, "structure": {"cell": {"a": 3.909, "c": 3.9}, "sites": [["Ti", "1a", 0, 0, 0], ["Mn", "1c", 0.5, 0.5, 0], ["Ga", "2e", 0, 0.5, 0.5]], "relaxed_in": "r²SCAN", "starting_structure": "a calculated one from the Alexandria database"}, "ground_state": {"method": "r²SCAN", "program": "dft", "energy_above_hull_meV_per_atom": 0, "magnetic_order": "ferromagnetic"}, "notes_on_the_results": {"notes": ["The plasma frequency is 5.17 eV in the ab plane and 4.79 along c, with a root mean square of 5.05.", "The resistivity times λ is 10.2 × 10⁻¹⁶ Ω m² in the ab plane and 11.6 along c, with a harmonic mean of 10.6.", "The mean plasma frequency is 3.76 eV for the majority spin and 3.37 eV for the minority spin, which add in squares. In these sums the two spins have 0.22 and 0.30 states per eV and atom, with root-mean-square velocities of 5.99 and 4.64 × 10⁵ m/s. With one relaxation time, the current's spin polarisation is 11%, in favour of the majority spin."]}, "run_times": {"this_property": ["r²SCAN single point with band energies, 3 runs (4 atoms, 3,528 k-points, spin-polarised): from 10 s (bands at 128 k-points) to 16 s (bands at 320 k-points) on 16 vCPUs (AMD EPYC), summing to 37 s.", "BoltzTraP2, band interpolation and Boltzmann transport, 2 runs (4 atoms, 9 bands): 11 s (308 irreducible k-points) and 13 s (128 irreducible k-points) on 4 vCPUs (AMD EPYC).", "Together these used 11 vCPU-minutes."]}}